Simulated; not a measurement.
{"formula": "K5Ce2(SO4)6·H2O", "space_group": "Cc", "property": "relaxed structure and formation energy", "method": {"name": "r²SCAN+U (U = 1 eV on Ce)", "program": "dft", "known_error": "On oxides and halides of Ce and uranium in our tests, it missed measured formation enthalpies by 0.04 eV per atom on average."}, "notes": ["The hull is built from a list of measured and predicted phases of these elements, in the same method. Most of those were relaxed by a learned potential and then loosely by DFT, which in a few left the potential's cell as it was.", "The energies of the metals with a U, and of O₂, F₂ and Cl₂, each have a shift that is fitted to measured formation enthalpies.", "The states at the Fermi level are averaged over about 0.1 eV.", "A label such as K1 counts that element's sites, in the structure's order.", "The formation energy is relative to bcc K, Ce's fitted energy, H₂ molecules, orthorhombic S₈ and O₂'s fitted energy.", "Our list of phases has no other structure of this formula, so none was compared.", "The electrons with a U may settle in several states, and this is the lowest that a search found in this cell. The moment on Ce is the spin alone, without the orbital moment, which opposes the spin and is usually larger.", "r²SCAN+U can choose the wrong magnetic order, or give one to a crystal that really has none."], "caution": "Some of these results are doubtful; see the notes after them.", "structure": {"cell": {"a": 17.702, "b": 7.011, "c": 19.369, "beta": 111.65}, "sites": [["K", "4a", 0, 0.0704, 0], ["K", "4a", 0.064, 0.3916, 0.3531], ["K", "4a", 0.2191, 0.3637, 0.0402], ["K", "4a", 0.2816, 0.1323, 0.4619], ["K", "4a", 0.4362, 0.0947, 0.1668], ["Ce", "4a", 0.1473, 0.0735, 0.7348], ["Ce", "4a", 0.3504, 0.4326, 0.7661], ["H", "4a", 0.0538, 0.3953, 0.5227], ["H", "4a", 0.4719, 0.0908, 0.9584], ["S", "4a", 0.0678, 0.0997, 0.8557], ["S", "4a", 0.1352, 0.4199, 0.1704], ["S", "4a", 0.2211, 0.1138, 0.6091], ["S", "4a", 0.2789, 0.39, 0.8928], ["S", "4a", 0.3621, 0.076, 0.3295], ["S", "4a", 0.4305, 0.4116, 0.6456], ["O", "4a", 0.0033, 0.0269, 0.6525], ["O", "4a", 0.0186, 0.3257, 0.4796], ["O", "4a", 0.0536, 0.2309, 0.7915], ["O", "4a", 0.096, 0.2034, 0.9256], ["O", "4a", 0.0936, 0.3797, 0.0915], ["O", "4a", 0.1063, 0.3916, 0.6869], ["O", "4a", 0.1177, 0.2729, 0.2177], ["O", "4a", 0.1312, 0.0363, 0.3506], ["O", "4a", 0.1473, 0.014, 0.6119], ["O", "4a", 0.1991, 0.266, 0.5546], ["O", "4a", 0.2249, 0.4237, 0.1898], ["O", "4a", 0.2235, 0.4757, 0.4074], ["O", "4a", 0.2405, 0.3125, 0.8145], ["O", "4a", 0.2585, 0.191, 0.6876], ["O", "4a", 0.2729, 0.0722, 0.3116], ["O", "4a", 0.2768, 0.022, 0.0958], ["O", "4a", 0.3032, 0.2383, 0.9477], ["O", "4a", 0.3517, 0.492, 0.8887], ["O", "4a", 0.3663, 0.4543, 0.1502], ["O", "4a", 0.3784, 0.2213, 0.2808], ["O", "4a", 0.3914, 0.1122, 0.8133], ["O", "4a", 0.4032, 0.3047, 0.5765], ["O", "4a", 0.405, 0.1193, 0.408], ["O", "4a", 0.4461, 0.2835, 0.711], ["O", "4a", 0.4939, 0.4883, 0.8478]], "relaxed_in": "r²SCAN+U (U = 1 eV on Ce)", "before_relaxation": {"source": "a calculated one from the Materials Project", "space_group": "Cc", "cell": {"a": 17.887, "b": 7.096, "c": 19.588, "beta": 111.94}, "sites": [["K", "4a", 0, 0.0791, 0], ["K", "4a", 0.0631, 0.3977, 0.3495], ["K", "4a", 0.2169, 0.364, 0.0394], ["K", "4a", 0.2793, 0.1359, 0.46], ["K", "4a", 0.4341, 0.0977, 0.1648], ["Ce", "4a", 0.1484, 0.0719, 0.7347], ["Ce", "4a", 0.3506, 0.4279, 0.7653], ["H", "4a", 0.0579, 0.3851, 0.5143], ["H", "4a", 0.4657, 0.1292, 0.9785], ["S", "4a", 0.0679, 0.0929, 0.855], ["S", "4a", 0.1346, 0.4228, 0.1708], ["S", "4a", 0.2185, 0.1152, 0.6071], ["S", "4a", 0.2789, 0.3864, 0.8918], ["S", "4a", 0.3628, 0.0794, 0.328], ["S", "4a", 0.429, 0.41, 0.6448], ["O", "4a", 0.0022, 0.021, 0.6512], ["O", "4a", 0.0149, 0.3137, 0.4774], ["O", "4a", 0.0548, 0.2228, 0.7909], ["O", "4a", 0.0932, 0.198, 0.9241], ["O", "4a", 0.0928, 0.3799, 0.0923], ["O", "4a", 0.1073, 0.3857, 0.685], ["O", "4a", 0.1152, 0.2828, 0.2186], ["O", "4a", 0.1326, 0.0405, 0.3522], ["O", "4a", 0.1465, 0.0118, 0.611], ["O", "4a", 0.1942, 0.2657, 0.5522], ["O", "4a", 0.224, 0.4203, 0.1905], ["O", "4a", 0.2246, 0.4775, 0.406], ["O", "4a", 0.2397, 0.3102, 0.8138], ["O", "4a", 0.2566, 0.1937, 0.6848], ["O", "4a", 0.2733, 0.0695, 0.3083], ["O", "4a", 0.2741, 0.017, 0.0926], ["O", "4a", 0.3021, 0.2358, 0.9467], ["O", "4a", 0.3525, 0.4832, 0.8883], ["O", "4a", 0.3673, 0.454, 0.1525], ["O", "4a", 0.3782, 0.2307, 0.2818], ["O", "4a", 0.393, 0.1024, 0.8089], ["O", "4a", 0.3981, 0.3106, 0.5744], ["O", "4a", 0.4034, 0.118, 0.4064], ["O", "4a", 0.4444, 0.2773, 0.7081], ["O", "4a", 0.4945, 0.4799, 0.8453]]}}, "values": {"formation_energy_eV_per_atom": -2.164, "energy_above_hull_meV_per_atom": 0, "band_gap_eV": 0.0, "states_at_fermi_level_per_eV_per_atom": 0.27, "unenhanced_sommerfeld_coefficient_mJ_per_K2_per_mol_of_atoms": 0.64, "density_g_per_cm3": 3.18, "volume_Å3_per_atom": 13.97, "magnetic_order": "ferromagnetic", "kind_of_order_is_decided_in_this_method": false, "net_moment_μB_per_formula_unit": 1.0, "dimensions_of_bonding": 3, "is_polar": true, "nearest_neighbours_Å": {"H–O": 0.97, "S–O": 1.45, "Ce–O": 2.39, "K–O": 2.65}, "neighbours": {"K1": "9 O at 2.76 to 3.01 Å", "K2": "9 O at 2.69 to 3.21 Å [1 more O at 3.71 Å]", "K3 and K4": "8 O at 2.65 to 2.89 Å [1 more O at 3.43 to 3.44 Å]", "K5": "8 O at 2.69 to 3.24 Å [1 more O at 3.53 Å]", "Ce1 and Ce2": "9 O at 2.39 to 2.59 Å", "H1": "1 O at 0.97 Å, facing 1 O at 2.02 Å (O–H···O 157°)", "H2": "1 O at 0.97 Å, facing 1 O at 1.92 Å (O–H···O 161°)", "S1, S2, S3, S4, S5 and S6": "4 O at 1.45 to 1.52 Å", "O1, O3, O8, O19, O24 and O25": "1 S at 1.48 to 1.50 Å, 1 Ce at 2.48 to 2.55 Å and 2 K at 2.77 to 3.03 Å", "O2": "2 H at 0.97 Å (104° apart) and 2 K at 2.84 and 2.88 Å (K–O–K 111°)", "O4 and O22": "1 S at 1.45 Å and 3 K (2 at 2.71 to 2.79 and 1 at 3.13 to 3.24 Å)", "O5, O10, O17 and O23": "1 S at 1.45 to 1.46 Å and 2 K at 2.65 to 2.92 Å", "O6, O7, O11, O15 and O20": "1 S at 1.49 Å, 1 Ce at 2.39 to 2.48 Å and 1 K at 2.89 to 3.21 Å", "O9, O18 and O21": "1 S at 1.49 to 1.50 Å, 1 Ce at 2.40 to 2.43 Å and 1 K at 2.77 to 2.86 Å", "O12 and O16": "1 S at 1.46 Å and 3 K at 2.67 to 2.84 Å", "O13 and O14": "1 S at 1.52 Å and 2 Ce at 2.45 to 2.59 Å"}, "shortest_distances_of_other_pairs_Å": {"K–S": 3.39, "K–K": 3.76}, "lowest_mixture_of_other_formulas": [{"formula": "KCe(SO4)2", "space_group": "P-1", "share_of_atoms": 0.45, "formation_energy_eV_per_atom": -2.374, "structure_is_from": "the Materials Project"}, {"formula": "K3HS2O8", "space_group": "C2/c", "share_of_atoms": 0.35, "formation_energy_eV_per_atom": -1.942, "structure_is_from": "the Materials Project"}, {"formula": "KCe(SO4)2·H2O", "space_group": "P2_1/c", "share_of_atoms": 0.188, "formation_energy_eV_per_atom": -2.116, "structure_is_from": "the Materials Project"}, {"formula": "O2", "share_of_atoms": 0.013}], "energy_above_that_mixture_meV_per_atom": -19}, "notes_on_the_results": {"notes": ["DFT reaches this structure both by itself and after a learned potential has taken the relaxation's first steps. No distortion of lower symmetry was looked for, except any that an order of spins or orbitals brings, so the crystal may be unstable against one.", "Through its 9 O, each Ce shares edges with 1 Ce and 2 S, and corners with 5 S. Through their 4 O, S1, S3, S4 and S6 each share an edge with 1 Ce, and a corner with 1 Ce. Through their 4 O, S2 and S5 each share corners with 3 Ce. That count leaves out K.", "The relaxed crystal is itself among the listed phases, one from the Materials Project, and the Materials Project or the COD lists a sample in its space group.", "The magnetic order is undecided, since the lowest states are too close to rank with confidence.", "Occupations of the f shells' natural orbitals, out of 1 for each spin, with U = 1 eV on Ce: Ce1, majority 0.53, 0.05 × 2, 0.04, 0.03, 0.02, 0.01 and minority 0.04 × 2, 0.03 × 2, 0.02, 0.01 × 2; Ce2, majority 0.52, 0.05 × 2, 0.04, 0.03, 0.02 × 2 and minority 0.04 × 2, 0.03 × 2, 0.02, 0.01 × 2.", "Any gap is under 0.05 eV. Its Fermi level lies less than 0.1 eV above a gap of about 1.1 eV, with 2 electrons between them for every 80 atoms, and less than 0.1 eV below a gap of about 1.1 eV, with 2 holes between them for every 80 atoms.", "The crystal comes out as a metal with its U, which suits insulators: a U favours moments, and an order of charges or orbitals that would open a gap can be missed."]}, "run_times": {"relaxation_and_ground_state": ["The learned potential PET-MAD, first guess at the structure, which DFT may not use (80 atoms): 46 s on 4 vCPUs (AMD EPYC).", "r²SCAN+U single point, 14 runs (80 atoms): from 3.2 min (9 k-points, spin-polarised, light settings) to 67 min (15 k-points, spin-polarised) on 16 vCPUs, summing to 3.9 h.", "r²SCAN+U single point, 9 runs (spin-polarised): from 5.9 min (160 atoms, 18 k-points, light settings) to 1.9 h (80 atoms, 108 k-points) on 32 vCPUs, summing to 6.1 h.", "r²SCAN+U search for the lowest filling of the orbitals, 3 runs (80 atoms, spin-polarised, light settings): from 4.7 min to 17 min (both of those: 4 k-points) on 16 vCPUs (AMD EPYC), summing to 32 min.", "r²SCAN+U relaxation (80 atoms, 36 k-points, spin-polarised, 9 steps): 97 min on 16 vCPUs (AMD EPYC).", "r²SCAN+U relaxation (80 atoms, 25 k-points, spin-polarised, 10 steps): 2.1 h on 32 vCPUs (Intel Xeon).", "r²SCAN+U relaxation, with its SCF unconverged (80 atoms, 25 k-points, spin-polarised): 23 min on 16 vCPUs (Intel Xeon).", "r²SCAN+U single point, with its SCF unconverged, 2 runs (spin-polarised): 20 min (160 atoms, 18 k-points, light settings) and 1.9 h (80 atoms, 108 k-points) on 32 vCPUs (AMD EPYC).", "r²SCAN+U single point, out of memory (80 atoms, 108 k-points, spin-polarised): 17 s on 32 vCPUs (Intel Xeon).", "r²SCAN+U single point with band energies (80 atoms, 108 k-points, bands at 89 k-points, spin-polarised): 1.7 h on 16 vCPUs (Intel Xeon).", "r²SCAN+U single point with band energies (80 atoms, 108 k-points, bands at 44 k-points, spin-polarised): 47 min on 32 vCPUs (Intel Xeon).", "Together these used 487 vCPU-hours."]}}